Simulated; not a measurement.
{"formula": "La3Ta2N5Se2", "space_group": "I4/mmm", "property": "electric field gradients and quadrupole couplings", "method": {"name": "r²SCAN", "program": "dft", "known_error": "In our tests on 74 crystals, 83 quadrupole couplings of various elements lay typically 10% from the measured ones, and within 25% four times in five, though small ones can be far off."}, "notes": ["The gradients are for atoms at rest. Vzz is the tensor's principal value of largest size. A coupling is the size of eQVzz/h, for the isotope's tabulated quadrupole moment Q (Stone, IAEA, INDC(NDS)-0833, 2021). A site's number counts its element's sites in the structure's order.", "Spin–orbit coupling is left out, which can move the gradients at and beside Ta. In our tests it moved some heavy elements' by next to nothing, and Bi's in Bi₂Se₃ by over half.", "The remaining notes are on the crystal's structure and ground state.", "With spin–orbit coupling a gap in r²SCAN is usually too narrow, so it needn't be nearer the real one than the gap without."], "caution": "The crystal's structure or ground state is in some doubt; see the notes after the results.", "values": {"sites": {"La1": {"Vzz_1e21_V_per_m2": -1.69, "asymmetry": 0.0, "isotope": "139La", "quadrupole_coupling_size_MHz": 8.4, "highest_NQR_line_MHz": 1.8}, "La2": {"Vzz_1e21_V_per_m2": 4.71, "asymmetry": 0.0, "isotope": "139La", "quadrupole_coupling_size_MHz": 23.4, "highest_NQR_line_MHz": 5.02}, "Ta": {"Vzz_1e21_V_per_m2": 36.7, "asymmetry": 0.0, "isotope": "181Ta", "quadrupole_coupling_size_MHz": 2816, "highest_NQR_line_MHz": 604}, "N1": {"Vzz_1e21_V_per_m2": -2.21, "asymmetry": 0.0, "Vzz_axis": "along c (towards a neighbouring Ta)", "isotope": "14N", "quadrupole_coupling_size_MHz": 1.09, "highest_NQR_line_MHz": 0.82}, "N2": {"Vzz_1e21_V_per_m2": -2.24, "asymmetry": 0.74, "Vzz_axis": "at right angles to c (towards a neighbouring Ta)", "isotope": "14N", "quadrupole_coupling_size_MHz": 1.11, "highest_NQR_line_MHz": 1.04}, "Se": {"Vzz_1e21_V_per_m2": 6.68, "asymmetry": 0.0}}}, "structure": {"cell": {"a": 4.118, "c": 23.997}, "sites": [["La", "2a", 0, 0, 0], ["La", "4e", 0, 0, 0.1604], ["Ta", "4e", 0, 0, 0.4189], ["N", "2b", 0, 0, 0.5], ["N", "8g", 0, 0.5, 0.0886], ["Se", "4e", 0, 0, 0.2983]], "relaxed_in": "r²SCAN", "starting_structure": "a calculated one from the Alexandria database"}, "ground_state": {"method": "r²SCAN", "program": "dft", "energy_above_hull_meV_per_atom": 0, "magnetic_order": "none"}, "notes_on_the_results": {"notes": ["By Löwdin's projections, N1's p orbital along the axis of Vzz holds 1.41 electrons, and the two across it 1.39 each on average; N2's p orbital along the axis of Vzz holds 1.46 electrons, and the two across it 1.38 each on average. These counts move charge from anions to cations, so they compare only between sites with like neighbours, and to about 0.03 electron. In our tests an imbalance of under 0.2 electron followed the gradient poorly.", "The remaining notes are on the crystal's structure and ground state.", "In r²SCAN, a gap as narrow as this crystal's is often half the real one, or less."]}, "run_times": {"this_property": ["r²SCAN single point with electric field gradients (12 atoms, 243 k-points): 12 s on 4 vCPUs (AMD EPYC).", "r²SCAN single point (12 atoms, 243 k-points): 16 s on 4 vCPUs (AMD EPYC).", "Together these used 1.9 vCPU-minutes."]}}